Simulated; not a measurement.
{"formula": "La3Cu4Ge2", "space_group": "C2/m", "property": "optical response and colour of a metal", "method": {"name": "r²SCAN", "program": "dft", "known_error": "In our tests on 21 metals, its reflectance near 633 nm missed the measured one by 4 percentage points in the median, but by 19 to 28 in copper, TiN and AuAl₂, and in an earlier test by 38 in VN."}, "notes": ["The spectrum is that of independent particles, without local fields or spin–orbit coupling. The free electrons' damping isn't calculated, but taken as 0.1 eV. The transitions between bands are smeared by 0.1 eV, and their lifetimes, which would smooth peaks and dips, are left out.", "A reflectance is a flat surface's at normal incidence, and the colour is that of its mirror reflection in daylight. They and ε are means over polarisations. The film is free-standing and has that mean ε, and the sunlight is AM1.5G. The sphere is far smaller than the wavelength, and a value for a range is a mean over photon energy.", "r²SCAN puts the filled d bands of Cu too high, so any transitions from them begin too low, in a true metal by some tenths of an eV. r²SCAN misplaces the f levels of La, so the transitions from or to them are unreliable.", "The lowest plasmon is taken as the first energy at which ε₁ rises through zero with an ε₂ under 2, or under 5 if that zero is sharp. The strongest peak of energy loss can lie far higher. Over 8 eV ε₁ often grazes zero, so the plasmon can be many eV wide, and another zero could have counted. Its energy hasn't been tested against measurement."], "structure": {"cell": {"a": 11.008, "b": 4.283, "c": 8.609, "beta": 105.96}, "sites": [["La", "2a", 0, 0, 0], ["La", "4i", 0.3354, 0, 0.3351], ["Cu", "4i", 0.0558, 0, 0.3905], ["Cu", "4i", 0.2804, 0, 0.944], ["Ge", "4i", 0.3908, 0, 0.7223]], "relaxed_in": "r²SCAN", "starting_structure": "a calculated one from the Alexandria database"}, "values": {"unscreened_plasma_energy_of_free_electrons_eV": 2.65, "least_unscreened_plasma_energy_over_polarisations_eV": 1.72, "polarisation_of_plasmon_and_onset": "in the direction in which the crystal conducts best", "lowest_plasmon_eV": 12.92, "interband_onset_eV": null, "reflectance_percent": {"450 nm": 41, "550 nm": 45, "633 nm": 52, "650 nm": 53}, "permittivity_at_633_nm": {"ε1": -2.5, "ε2": 14}, "interband_ε2": {"0.5 eV": 38, "0.75 eV": 31, "1 eV": 34, "1.25 eV": 31, "1.5 eV": 26, "2 eV": 13, "3 eV": 11, "5 eV": 8.2}, "plasmonic_quality_−ε1/ε2_at_633_nm": 0.18, "colour_CIELAB": {"L*": 73, "a*": 4, "b*": 5, "C*": 6}, "sunlight_absorbed_by_an_opaque_piece_percent": 47, "daylight_through_a_10_nm_film_percent": 35, "width_of_hyperbolic_range_eV": 0.0, "absorption_of_a_small_sphere_in_water_um2_per_um3": {"400 to 700 nm": 19, "700 to 1350 nm": 5.4}, "mean_interband_ε2_from_800_to_2500_nm": 32}, "ground_state": {"method": "r²SCAN", "program": "dft", "energy_above_hull_meV_per_atom": 37, "magnetic_order": "none"}, "notes_on_the_results": {"notes": ["The free electrons' plasma energy is 2.65 eV (3.2 at 34° from c, 2.9 along b and 1.7 at 50° from a). The plasmon is given for light polarised in the direction in which the crystal conducts best. That polarisation's ε₁ first rises through zero at 0.83 eV, but with an ε₂ of 27 that is too damped to count as a plasmon. The lowest zero that is sharp, or has little loss, is the plasmon at 12.92 eV.", "Up to 8 eV, the mean ε₂ of the transitions between bands has a local peak of 38 at 0.5 eV. For light polarised in the direction in which the crystal conducts best, the ε₂ of the transitions between bands is already over 1 at 0.3 eV, the lowest energy that is looked at, so no onset is given. A clear window, in which it stays under 1 just above the plasmon, is looked for only where the plasmon lies under 5 eV.", "At 633 nm, depending on the polarisation, the reflectance runs from 49 to 55%, a contrast of 6 points.", "The absorption of a small sphere of it in water has no strong, clear peak between 0.5 and 5 eV, but rises to 58 μm² per μm³ by 5 eV. The sphere's plasmon needs ε₁ near −3.5 and a small ε₂.", "From 2.08 eV to 3.44 eV, ε₁ is negative for one polarisation and positive for another, and that is the widest of several such stretches. But to count as hyperbolic it has to be larger in size than ε₂ in both, and no such range is 0.05 eV wide. Within that stretch it comes nearest at 3.18 eV, where ε is −1.4 + 10i along b and 1.7 + 11i at 35° from a."]}, "run_times": {"this_property": ["r²SCAN single point with independent-particle optics (9 atoms, 375 k-points, 161 bands, k·p interpolation between the k-points): 65 s on 16 vCPUs (AMD EPYC)."]}}